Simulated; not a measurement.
{"formula": "Ag8P", "space_group": "I4/mmm", "property": "orbital make-up of the electronic states", "method": {"name": "r²SCAN, with Löwdin's projections of the states", "program": "our DFT code", "known_error": "In our tests on 61 crystals, our DFT code and VASP agreed within 0.05 eV on a centre and 1 point on a share nine times in ten, but another choice of orbitals often changes a share by 10 to 60% of itself, and typically moves a centre by 0.1 eV, or by 0.3 for an early metal's d and 0.7 for a metal's p."}, "notes": ["Our DFT code projects the states on free atoms' orbitals, made orthogonal by Löwdin's method, and our own script averages over energy, so counts and shares are approximate.", "A shell's centre is the mean energy of the middle 80% of its filled states, over all its element's atoms, and its marks are the means around their 10% and 90% points. Its count includes its share of the bonds, so a formally empty shell has one too.", "Energies are from the Fermi level, and states are counted down to −12 eV, or −17 for P 3p. A shell may have gaps between its marks, so its centre is a mean and needn't be a level. Weight in a distant band can pull a mark far out, and the centre too.", "Densities of states are of both spins, and are converged to about 5%, except beside narrow peaks and in dips. Those at the Fermi level are averaged over about 0.1 eV, so beside a steep edge they take in its tail."], "caution": "Some of these results are doubtful; see the notes after them.", "values": {"filled_shells": {"Ag 4d": {"electrons_per_atom": 9.9, "centre_eV": -4.72, "lower_mark_eV": -6.1, "upper_mark_eV": -3.4}, "P 3p": {"electrons_per_atom": 4.1, "centre_eV": -3.23, "lower_mark_eV": -6.4, "upper_mark_eV": -0.5}}, "states_at_the_fermi_level_per_eV_per_atom": 0.27, "mean_states_per_eV_per_atom_in_ranges_from_the_fermi_level": {"−1.5 to 0 eV": 0.3, "−0.3 to 0 eV": 0.29, "0 to 0.3 eV": 0.26, "0 to 1.5 eV": 0.24}, "shares_at_the_fermi_level_percent": {"P 3p": 31, "Ag 4d": 15, "the rest": 54}, "states_at_the_fermi_level_per_eV_per_atom_of_its_element": {"Ag 4d": 0.046, "P 3p": 0.74}}, "structure": {"cell": {"a": 8.674, "c": 4.092}, "sites": [["Ag", "8h", 0.3345, 0.3345, 0], ["Ag", "8i", 0.3322, 0, 0], ["P", "2a", 0, 0, 0]], "relaxed_in": "r²SCAN", "starting_structure": "a calculated one from the Alexandria database"}, "ground_state": {"method": "r²SCAN", "program": "our DFT code", "energy_above_hull_meV_per_atom": 95, "magnetic_order": "none"}, "notes_on_the_results": {"notes": ["Within 1.5 eV of the Fermi level the density of states, per eV and atom and averaged over about 0.1 eV, is highest (0.37) at −0.60 eV. Within 1.5 eV of the Fermi level it is lowest (0.17) at +1.20 eV.", "The rest of the states lies in shells that aren't named, such as most elements' outer s, or in no orbital, as between the atoms. At the Fermi level it is so large that the named shells are a poor description. Most metals' empty p shells aren't projected on, so their neighbours' counts and shares take in part of that weight."]}, "run_times": {"this_property": ["Our DFT code, r²SCAN single point with density of states (9 atoms, 10×10×10 k-mesh, 18×18×18 k-mesh for the density of states): 73 s on 16 vCPUs (Intel Xeon)."]}}